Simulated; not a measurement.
{"formula": "ScCu4ZnGa2", "space_group": "R-3m", "property": "orbital make-up of the electronic states", "method": {"name": "r²SCAN, with Löwdin's projections of the states", "program": "our DFT code", "known_error": "In our tests on 61 crystals, our DFT code and VASP agreed within 0.05 eV on a centre and 1 point on a share nine times in ten, but another choice of orbitals often changes a share by 10 to 60% of itself, and typically moves a centre by 0.1 eV, or by 0.3 for an early metal's d and 0.7 for a metal's p."}, "notes": ["Our DFT code projects the states on free atoms' orbitals, made orthogonal by Löwdin's method, and our own script averages over energy, so counts and shares are approximate.", "A shell's centre is the mean energy of the middle 80% of its filled states, over all its element's atoms, and its marks are the means around their 10% and 90% points. Its count includes its share of the bonds, so a formally empty shell has one too.", "In our tests against measurement (in arXiv:1505.05245 and arXiv:2007.11150), r²SCAN put the d states of Zn and Cd 1.6 to 3.2 eV too high.", "Energies are from the Fermi level, and states are counted down to −12 eV, or −17 for Sc 3d, Zn 3d, Ga 4s and Ga 4p. A shell may have gaps between its marks, so its centre is a mean and needn't be a level. Weight in a distant band can pull a mark far out, and the centre too.", "Densities of states are of both spins, and are converged to about 5%, except beside narrow peaks and in dips. Those at the Fermi level are averaged over about 0.1 eV, so beside a steep edge they take in its tail.", "The rest of the states lies in shells that aren't named, such as most elements' outer s, or in no orbital, as between the atoms. Most metals' empty p shells aren't projected on, so their neighbours' counts and shares take in part of that weight.", "The d shell of Sc is wide enough to take in part of the neighbours' states, so its weight in the filled states and at the Fermi level can be too high."], "values": {"filled_shells": {"Sc 3d": {"electrons_per_atom": 2.0, "centre_eV": -2.04, "lower_mark_eV": -5.7, "upper_mark_eV": -0.2}, "Cu 3d": {"electrons_per_atom": 9.7, "centre_eV": -3.48, "lower_mark_eV": -4.5, "upper_mark_eV": -2.6}, "Zn 3d": {"electrons_per_atom": 10.0, "centre_eV": -7.81, "lower_mark_eV": -8.1, "upper_mark_eV": -7.1}, "Ga 4s": {"electrons_per_atom": 1.3, "centre_eV": -7.03, "lower_mark_eV": -9.4, "upper_mark_eV": -2.0}, "Ga 4p": {"electrons_per_atom": 3.0, "centre_eV": -3.34, "lower_mark_eV": -6.9, "upper_mark_eV": -0.6}}, "states_at_the_fermi_level_per_eV_per_atom": 0.43, "mean_states_per_eV_per_atom_in_ranges_from_the_fermi_level": {"−1.5 to 0 eV": 0.38, "−0.3 to 0 eV": 0.42, "0 to 0.3 eV": 0.42, "0 to 1.5 eV": 0.29}, "shares_at_the_fermi_level_percent": {"Sc 3d": 32, "Ga 4p": 32, "Cu 3d": 14, "Ga 4s": 2, "the rest": 20}, "states_at_the_fermi_level_per_eV_per_atom_of_its_element": {"Sc 3d": 1.1, "Cu 3d": 0.12, "Zn 3d": 0.012, "Ga 4s": 0.033, "Ga 4p": 0.54}}, "structure": {"cell": {"a": 4.154, "c": 22.558}, "sites": [["Sc", "3a", 0, 0, 0], ["Cu", "6c", 0, 0, 0.1284], ["Cu", "6c", 0, 0, 0.3941], ["Zn", "3b", 0, 0, 0.5], ["Ga", "6c", 0, 0, 0.2525]], "relaxed_in": "r²SCAN", "starting_structure": "a calculated one from the Alexandria database"}, "ground_state": {"method": "r²SCAN", "program": "our DFT code", "energy_above_hull_meV_per_atom": 92, "magnetic_order": "none"}, "notes_on_the_results": {"notes": ["Within 1.5 eV of the Fermi level the density of states, per eV and atom and averaged over about 0.1 eV, is highest (0.43) at −0.10 eV. Within 1.5 eV of the Fermi level it is lowest (0.16) at +0.95 eV."]}, "run_times": {"this_property": ["Our DFT code, r²SCAN single point with density of states (8 atoms, 10×10×10 k-mesh, 19×19×19 k-mesh for the density of states): 30 s on 16 vCPUs (AMD EPYC)."]}}